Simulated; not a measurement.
{"formula": "Cs2NbCl2F4", "space_group": "C2/m", "property": "band gap", "method": {"name": "HSE06, without phonons or spin–orbit coupling", "program": "dft", "known_error": "In our one test on a magnet of a 4d or 5d metal HSE06's gap was about 2 eV wider than the measured one, and in 44 magnetic insulators of 3d metals it missed by 0.7 eV on average."}, "notes": ["The least direct gap is taken within one spin.", "HSE06's band edges were sought on its k-mesh, at points where the ground state's bands lie at or near their edges, and where its own levels pointed to a narrower gap. So a place that symmetry doesn't fix is usually taken from those bands, and is only rough.", "An atomic sphere holds only a third to three quarters of a 4d or 5d ion's spin.", "Coordinates of k are in the reciprocal axes of the conventional cell.", "The remaining notes are on the crystal's structure and ground state.", "r²SCAN+rVV10 can choose the wrong magnetic order, or give one to a crystal that really has none."], "caution": "The crystal's structure or ground state is in some doubt; see the notes after the results.", "values": {"band_gap_eV": 2.13, "gap_type": "indirect", "valence_top_at": "zone-boundary point k = (1, 0, −0.5)", "conduction_bottom_at": "Γ", "least_direct_gap_eV": 2.22, "least_direct_gap_at": "near k = (0, 0.5, 0.5)", "sizes_of_the_largest_moments_within_atomic_spheres_μB": {"Nb": 0.47}}, "structure": {"cell": {"a": 12.262, "b": 6.675, "c": 5.136, "beta": 93.32}, "sites": [["Cs", "4i", 0.3597, 0, 0.309], ["Nb", "2a", 0, 0, 0], ["Cl", "4i", 0.1747, 0, 0.7844], ["F", "8j", 0.0569, 0.2207, 0.2217]], "relaxed_in": "r²SCAN+rVV10", "starting_structure": "a calculated one from the Alexandria database"}, "ground_state": {"method": "r²SCAN+rVV10", "program": "dft", "energy_above_hull_meV_per_atom": 35, "band_gap_eV": 0.76, "magnetic_order": "ferromagnetic", "kind_of_order_is_decided_in_this_method": false}, "notes_on_the_results": {"notes": ["Both edges belong to the majority spin.", "The remaining notes are on the crystal's structure and ground state.", "The magnetic order is undecided, since the lowest states are too close to rank with confidence."]}, "run_times": {"this_property": ["HSE06 single point with band energies (9 atoms, 32 k-points, bands at 2 k-points, spin-polarised): 12 s on 16 vCPUs (AMD EPYC)."]}}